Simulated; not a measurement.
{"formula": "NbO(PO4)", "space_group": "P2_1/c", "property": "electric field gradients and quadrupole couplings", "method": {"name": "r²SCAN", "program": "dft", "known_error": "In our tests on 74 crystals, 83 quadrupole couplings of various elements lay typically 10% from the measured ones, and within 25% four times in five, though small ones can be far off."}, "notes": ["The gradients are for atoms at rest. Vzz is the tensor's principal value of largest size. A coupling is the size of eQVzz/h, for the isotope's tabulated quadrupole moment Q (Stone, IAEA, INDC(NDS)-0833, 2021). A site's number counts its element's sites in the structure's order.", "The remaining notes are on the crystal's structure and ground state.", "In a wide-gap oxide of Ti, V, Nb, Ta, Mo or W, the gap in r²SCAN is typically 0 to 15% below the measured edge of absorption, by our tests."], "caution": "Some of these results are doubtful; see the notes after them.", "values": {"sites": {"Nb1": {"Vzz_1e21_V_per_m2": 3.01, "asymmetry": 0.26, "Vzz_axis": "towards a neighbouring O", "isotope": "93Nb", "quadrupole_coupling_size_MHz": 23.3, "highest_NQR_line_MHz": 3.86}, "Nb2": {"Vzz_1e21_V_per_m2": 2.92, "asymmetry": 0.22, "Vzz_axis": "towards a neighbouring O", "isotope": "93Nb", "quadrupole_coupling_size_MHz": 22.6, "highest_NQR_line_MHz": 3.75}, "P1": {"Vzz_1e21_V_per_m2": -0.95, "asymmetry": 0.58}, "P2": {"Vzz_1e21_V_per_m2": -0.86, "asymmetry": 0.82}, "O1": {"Vzz_1e21_V_per_m2": -1.42, "asymmetry": 0.93, "isotope": "17O", "quadrupole_coupling_size_MHz": 0.88, "highest_NQR_line_MHz": 0.236}, "O2": {"Vzz_1e21_V_per_m2": 9.68, "asymmetry": 0.09, "isotope": "17O", "quadrupole_coupling_size_MHz": 5.99, "highest_NQR_line_MHz": 1.8}, "O3": {"Vzz_1e21_V_per_m2": 9.77, "asymmetry": 0.04, "isotope": "17O", "quadrupole_coupling_size_MHz": 6.05, "highest_NQR_line_MHz": 1.81}, "O4": {"Vzz_1e21_V_per_m2": 9.62, "asymmetry": 0.04, "isotope": "17O", "quadrupole_coupling_size_MHz": 5.96, "highest_NQR_line_MHz": 1.79}, "O5": {"Vzz_1e21_V_per_m2": 9.8, "asymmetry": 0.04, "isotope": "17O", "quadrupole_coupling_size_MHz": 6.07, "highest_NQR_line_MHz": 1.82}, "O6": {"Vzz_1e21_V_per_m2": 9.76, "asymmetry": 0.05, "isotope": "17O", "quadrupole_coupling_size_MHz": 6.04, "highest_NQR_line_MHz": 1.81}, "O7": {"Vzz_1e21_V_per_m2": 9.68, "asymmetry": 0.03, "isotope": "17O", "quadrupole_coupling_size_MHz": 5.99, "highest_NQR_line_MHz": 1.8}, "O8": {"Vzz_1e21_V_per_m2": 9.78, "asymmetry": 0.04, "isotope": "17O", "quadrupole_coupling_size_MHz": 6.05, "highest_NQR_line_MHz": 1.82}, "O9": {"Vzz_1e21_V_per_m2": 9.66, "asymmetry": 0.09, "isotope": "17O", "quadrupole_coupling_size_MHz": 5.98, "highest_NQR_line_MHz": 1.79}, "O10": {"Vzz_1e21_V_per_m2": -1.46, "asymmetry": 0.85, "isotope": "17O", "quadrupole_coupling_size_MHz": 0.902, "highest_NQR_line_MHz": 0.245}}}, "structure": {"cell": {"a": 13.106, "b": 5.309, "c": 13.293, "beta": 120.21}, "sites": [["Nb", "4e", 0.0625, 0.2437, 0.1979], ["Nb", "4e", 0.4376, 0.7456, 0.1353], ["P", "4e", 0.1539, 0.7349, 0.091], ["P", "4e", 0.3461, 0.2381, 0.9378], ["O", "4e", 0.0085, 0.5367, 0.2394], ["O", "4e", 0.0819, 0.7363, 0.4583], ["O", "4e", 0.1193, 0.5594, 0.6482], ["O", "4e", 0.1354, 0.0261, 0.6263], ["O", "4e", 0.2148, 0.2484, 0.3442], ["O", "4e", 0.2848, 0.7311, 0.6291], ["O", "4e", 0.3722, 0.5224, 0.493], ["O", "4e", 0.3723, 0.0562, 0.5275], ["O", "4e", 0.4187, 0.2162, 0.378], ["O", "4e", 0.4975, 0.0329, 0.2328]], "relaxed_in": "r²SCAN", "starting_structure": "a measured one from the Crystallography Open Database"}, "ground_state": {"method": "r²SCAN", "program": "dft", "energy_above_hull_meV_per_atom": 0, "magnetic_order": "none"}, "notes_on_the_results": {"notes": ["By Löwdin's projections, Nb1's d orbitals hold 2.90 electrons, and dxy + dx²−y² − (dxz + dyz)/2 − dz² is +0.04, with z along the axis of Vzz; Nb2's d orbitals hold 2.90 electrons, and dxy + dx²−y² − (dxz + dyz)/2 − dz² is +0.04, with z along the axis of Vzz. These counts move charge from anions to cations, so they compare only between sites with like neighbours, and to about 0.03 electron. A positive imbalance makes Vzz more positive, but uneven p orbitals, which aren't counted, often outweigh it.", "Where the asymmetry is near 1, Vzz's sign and axis say little."]}, "run_times": {"this_property": ["r²SCAN single point with electric field gradients (56 atoms, 63 k-points): 28 s on 16 vCPUs (AMD EPYC).", "r²SCAN single point (56 atoms, 63 k-points): 52 s on 16 vCPUs (AMD EPYC).", "Together these used 21 vCPU-minutes."]}}